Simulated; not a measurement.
{"formula": "Mg2NiRhGe2", "space_group": "Ibam", "property": "orbital make-up of the electronic states", "method": {"name": "r²SCAN, with Löwdin's projections of the states", "program": "our DFT code", "known_error": "In our tests on 61 crystals, our DFT code and VASP agreed within 0.05 eV on a centre and 1 point on a share nine times in ten, but another choice of orbitals often changes a share by 10 to 60% of itself, and typically moves a centre by 0.1 eV, or by 0.3 for an early metal's d and 0.7 for a metal's p."}, "notes": ["Our DFT code projects the states on free atoms' orbitals, made orthogonal by Löwdin's method, and our own script averages over energy, so counts and shares are approximate.", "A shell's centre is the mean energy of the middle 80% of its filled states, over all its element's atoms, and its marks are the means around their 10% and 90% points. Its count includes its share of the bonds, so a formally empty shell has one too.", "Energies are from the Fermi level, and states are counted down to −12 eV, or −17 for Ge 4s and Ge 4p. A shell may have gaps between its marks, so its centre is a mean and needn't be a level. Weight in a distant band can pull a mark far out, and the centre too.", "Densities of states are of both spins, and are converged to about 5%, except beside narrow peaks and in dips. Those at the Fermi level are averaged over about 0.1 eV, so beside a steep edge they take in its tail.", "The rest of the states lies in shells that aren't named, such as most elements' outer s, or in no orbital, as between the atoms. Most metals' empty p shells aren't projected on, so their neighbours' counts and shares take in part of that weight."], "values": {"filled_shells": {"Ni 3d": {"electrons_per_atom": 8.9, "centre_eV": -2.21, "lower_mark_eV": -3.8, "upper_mark_eV": -1.0}, "Rh 4d": {"electrons_per_atom": 8.5, "centre_eV": -3.21, "lower_mark_eV": -5.3, "upper_mark_eV": -1.4}, "Ge 4s": {"electrons_per_atom": 1.6, "centre_eV": -9.22, "lower_mark_eV": -10.6, "upper_mark_eV": -3.9}, "Ge 4p": {"electrons_per_atom": 3.5, "centre_eV": -3.49, "lower_mark_eV": -5.7, "upper_mark_eV": -0.8}}, "states_at_the_fermi_level_per_eV_per_atom": 0.54, "mean_states_per_eV_per_atom_in_ranges_from_the_fermi_level": {"−1.5 to 0 eV": 0.42, "−0.3 to 0 eV": 0.51, "0 to 0.3 eV": 0.48, "0 to 1.5 eV": 0.4}, "shares_at_the_fermi_level_percent": {"Ge 4p": 37, "Ni 3d": 25, "Rh 4d": 20, "Ge 4s": 3, "the rest": 14}, "states_at_the_fermi_level_per_eV_per_atom_of_its_element": {"Ni 3d": 0.81, "Rh 4d": 0.66, "Ge 4s": 0.053, "Ge 4p": 0.61}}, "structure": {"cell": {"a": 5.564, "b": 12.311, "c": 5.697}, "sites": [["Mg", "8j", 0.2459, 0.341, 0], ["Ni", "4a", 0, 0, 0.25], ["Rh", "4b", 0.5, 0, 0.25], ["Ge", "8j", 0.2371, 0.1171, 0]], "relaxed_in": "r²SCAN", "starting_structure": "a calculated one from the Alexandria database"}, "ground_state": {"method": "r²SCAN", "program": "our DFT code", "energy_above_hull_meV_per_atom": 42, "magnetic_order": "none"}, "notes_on_the_results": {"notes": ["Within 1.5 eV of the Fermi level the density of states, per eV and atom and averaged over about 0.1 eV, is highest (0.78) at the lower end of that range. Within 1.5 eV of the Fermi level it is lowest (0.23) at −0.95 eV."]}, "run_times": {"this_property": ["Our DFT code, r²SCAN single point with density of states (12 atoms, 7×7×7 k-mesh, 13×13×13 k-mesh for the density of states): 36 s on 16 vCPUs (AMD EPYC)."]}}